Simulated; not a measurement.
{"formula": "YMg2MnH8", "space_group": "P-3m1", "property": "band gap", "method": {"name": "HSE06, without phonons or spin–orbit coupling, but for the values that name the coupling", "program": "dft", "known_error": "In our tests on eight compounds of Cr, Fe, Co or Ni without moments, HSE06's gap was always wider than the measured one, by 0.5 to 2.3 eV, about as much as it lay above plain r²SCAN's."}, "values": {"band_gap_eV": 2.2, "gap_type": "indirect", "valence_top_at": "L", "conduction_bottom_at": "A", "least_direct_gap_eV": 2.71, "least_direct_gap_at": "A", "band_gap_with_spin_orbit_eV": 2.18}, "structure": {"cell": {"a": 4.477, "c": 5.85}, "sites": [["Y", "1a", 0, 0, 0], ["Mg", "2d", "1/3", "2/3", 0.3795], ["Mn", "1b", 0, 0, 0.5], ["H", "2d", "1/3", "2/3", 0.044], ["H", "6i", 0.1647, 0.8353, 0.6675]], "relaxed_in": "r²SCAN", "starting_structure": "a calculated one from the Alexandria database"}, "ground_state": {"method": "r²SCAN", "program": "dft", "energy_above_hull_meV_per_atom": 17, "band_gap_eV": 1.25, "magnetic_order": "none"}, "notes_on_the_results": {"notes": ["The gap with spin–orbit coupling is HSE06's, less the 0.02 eV that the coupling takes from the gap in r²SCAN on this structure."]}, "run_times": {"this_property": ["HSE06 single point with band energies (12 atoms, 144 k-points, bands at 1 k-point): 20 s on 16 vCPUs (Intel Xeon).", "r²SCAN+SOC single point with band energies (12 atoms, 100 k-points, with a search for the band edges over many further k-points): 4 s on 16 vCPUs (Intel Xeon).", "Together these used 6.4 vCPU-minutes.", "Of these, the runs added for a study of the band edges with spin–orbit coupling (methods run: r²SCAN+SOC) used 64 vCPU-seconds.", "A calculation may also rest on runs that weren't added for it."]}}